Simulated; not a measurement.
{"formula": "SrPd2P4", "space_group": "Fddd", "property": "electric field gradients and quadrupole couplings", "method": {"name": "r²SCAN", "program": "dft", "known_error": "In our tests on 74 crystals, 83 quadrupole couplings of various elements lay typically 10% from the measured ones, and within 25% four times in five, though small ones can be far off."}, "notes": ["The gradients are for atoms at rest. Vzz is the tensor's principal value of largest size. A coupling is the size of eQVzz/h, for the isotope's tabulated quadrupole moment Q (Stone, IAEA, INDC(NDS)-0833, 2021)."], "caution": "Some of these results are doubtful; see the notes after them.", "structure": {"origin_choice": 2, "cell": {"a": 5.365, "b": 9.989, "c": 19.783}, "sites": [["Sr", "8a", 0.125, 0.125, 0.125], ["Pd", "16g", 0.125, 0.125, 0.5073], ["P", "32h", 0.0554, 0.3217, 0.5725]], "relaxed_in": "r²SCAN", "starting_structure": "a guess, made by putting other elements into another crystal's structure, and relaxing or resizing it with learned potentials"}, "values": {"sites": {"Sr": {"Vzz_1e21_V_per_m2": 3.61, "asymmetry": 0.36, "Vzz_axis": "along c", "isotope": "87Sr", "quadrupole_coupling_size_MHz": 26.6, "highest_NQR_line_MHz": 4.39}, "Pd": {"Vzz_1e21_V_per_m2": null}, "P": {"Vzz_1e21_V_per_m2": -6.47, "asymmetry": 0.92}}}, "ground_state": {"method": "r²SCAN", "program": "dft", "energy_above_hull_meV_per_atom": 39, "magnetic_order": "none"}, "notes_on_the_results": {"notes": ["In 10²¹ V/m², Vzz comes out as −2.83 (asymmetry 0.14) at Pd. That isn't given as a value, since it's what is left of large parts that cancel, on which our codes have disagreed.", "At P, a coarser mesh of k-points may change the gradient by up to a quarter, or by 0.04 × 10²¹ V/m² where it is small.", "Where the asymmetry is near 1, Vzz's sign and axis say little."]}, "run_times": {"this_property": ["r²SCAN single point with electric field gradients, 2 runs (14 atoms): 7 s (324 k-points) and 24 s (768 k-points) on 16 vCPUs."]}}